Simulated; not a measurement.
{"formula": "WSe2", "space_group": "R3m", "property": "point defect", "of": {"defect": "interstitial W"}, "method": {"name": "r²SCAN+rVV10 supercell at one k-point, searched from several starting structures in PBEsol, corrected for its size, and set against HSE06's band edges", "program": "VASP 6.6.1, with our DFT code for the band edges and the permittivity, and pydefect 0.10.1 for the correction"}, "notes": ["Charges from +4 to 0 were calculated, in a supercell of 48 atoms whose images lie 10.1 Å apart. There, at one mean-value k-point, away from Γ, VASP relaxed 21 defect structures with PBEsol, and then, with r²SCAN+rVV10, the best at each charge that the defect held. A relaxation stops, often at its first step in the second functional, once it is predicted to gain under 4 meV more in the first or 8 meV in the second, and that gain is counted. One that runs out of steps may have up to 50 meV left. The size correction (after Kumagai and Oba) uses a static permittivity of 6.3 to 14.6 by axis.", "The remaining notes are on the crystal's structure and ground state.", "The gap in r²SCAN+rVV10 is typically 20 to 30% too narrow, by our tests.", "With spin–orbit coupling a gap in r²SCAN+rVV10 is usually too narrow, so it needn't be nearer the real one than the gap without."], "structure": {"cell": {"a": 3.302, "c": 19.741}, "sites": [["W", "3a", 0, 0, 0], ["Se", "3a", 0, 0, 0.2491], ["Se", "3a", 0, 0, 0.4177]], "relaxed_in": "r²SCAN+rVV10", "starting_structure": "a calculated one from the Alexandria database"}, "values": {"host_band_gap_eV": 1.54, "stable_charges": [2, 1, 0], "further_charges_may_be_stable": true, "transition_levels": [{"charges": "+2/+1", "above_valence_band_eV": 0.39, "below_conduction_band_eV": 1.16}, {"charges": "+1/0", "above_valence_band_eV": 0.88, "below_conduction_band_eV": 0.66}], "formation_energy_with_fermi_level_at_valence_band_top_eV": {"+4": 5.22, "+3": 4.35, "+2": 4.28, "+1": 4.67, "0": 5.55}, "formation_energy_with_fermi_level_in_mid_gap_eV": 5.44, "growth_for_these_energies": {"favours_the_defect": "most", "chemical_potentials_from_elements_at_0_K_eV": {"W": 0.0}, "in_equilibrium_with": ["elemental W"]}, "opposite_growth": {"chemical_potentials_from_elements_at_0_K_eV": {"W": -1.84}, "in_equilibrium_with": ["elemental Se"], "adds_to_formation_energy_eV": 1.84}, "unpaired_electrons": {"+2": null, "+1": 1, "0": 0}, "capture_of_a_carrier": {"charge_before": 0, "captures": "hole", "zero_phonon_line_eV": 0.88, "relaxation_energy_eV": 0.14, "mean_phonon_energy_meV": 18, "huang_rhys_factor": 7.8, "classical_barrier_to_nonradiative_capture_eV": 1.0, "emission_peak_if_radiative_eV": 0.74, "emission_width_at_300_K_eV": 0.2}}, "ground_state": {"method": "r²SCAN+rVV10", "program": "our DFT code", "energy_above_hull_meV_per_atom": 0, "magnetic_order": "none"}, "notes_on_the_results": {"notes": ["Aligned by the mean electrostatic potential, HSE06's valence-band top lies 0.18 eV below r²SCAN+rVV10's, and its conduction-band bottom 0.20 eV above r²SCAN+rVV10's, whose gap is 1.16 eV with the supercell's settings. These values leave out spin–orbit coupling, which narrows the ground state's gap by 0.15 eV. Unless it is said below, a deep level stays put while those edges move, so its depth changes by that edge's shift.", "At a charge of +2, it has 6 Se at 2.44 to 2.61 Å. At a charge of +1, with one unpaired electron and 54% of the atoms' spin on one W, it has 6 Se at 2.45 to 2.61 Å. At a charge of 0, it has 6 Se at 2.43 to 2.63 Å and 1 W at 2.94 Å.", "At a charge of 0 the defect can capture a hole from the valence-band top, which frees 0.88 eV. The atoms then move, by 2.1 amu^½ Å in mass-weighted distance, and give 0.14 eV to phonons, so the emission peaks at 0.74 eV. By the forces that set off that motion, the phonons' mean energy is 18 meV, and so the Huang–Rhys factor is 7.8. That makes the band 0.12 eV wide at half its height in the cold, and 0.20 eV at 300 K. The two states' parabolas cross 1.00 eV up, which is the classical barrier to capture without light. Any error in HSE06's gap passes into these energies. Stiff modes rule the phonons' mean energy, so the Huang–Rhys factor is a lower bound. This isn't the light of a transition within W's own d or f shells, which wasn't calculated. In our tests in GaN, this method's emission peaks were 0.15 to 0.9 eV too low.", "Where W has a partly filled d or f shell, its levels are less sure, since r²SCAN misplaces such a shell. The spin isn't settled, since with two unpaired electrons the charge of +2 lies only about 0.02 eV higher than with none. No run was made at a negative charge, since the search stops where PBEsol shows no level of the defect's own for more electrons, so such a state isn't ruled out.", "The size correction reaches 3.1 eV, so the energy at a charge of +4 and +3 is less sure. Each charge's spin was chosen at a k-point that splits degenerate levels, and in PBEsol unless another came close there, so a higher one may be the true one. Only its likeliest places were calculated, so a lower one may have been missed. Only the nearest neighbours are listed, so longer bonds may be left out."], "on_the_method": {"known_error": "This sort of defect wasn't checked systematically, but donors' levels deeper than 0.1 eV were 0.4 eV from measured ones on average, and anion vacancies' 0.6 eV; formation energies were 0.5 eV off for Schottky and Frenkel pairs, nearly all in halides, and a like calculation of neutral oxygen vacancies was 0.8 eV off."}}, "run_times": {"this_property": ["Our DFT code, r²SCAN single point, 2 runs (3 atoms): 5 s (196 k-points) and 8 s (722 k-points) on 4 vCPUs (AMD EPYC).", "Our DFT code, r²SCAN single point with band energies, 4 runs (3 atoms): from 5 s (196 k-points, bands at 26 k-points) to 8 s (196 k-points, bands at 112 k-points) on 4 vCPUs (AMD EPYC), summing to 24 s.", "Our DFT code, HSE06 single point with band energies (3 atoms, 256 k-points, bands at 4 k-points): 21 s on 16 vCPUs (AMD EPYC).", "Our DFT code, r²SCAN DFPT Γ-point phonons, permittivity and Born charges with their ground state (3 atoms, 256 k-points, further k-points of its own for the field's response): 15 s on 4 vCPUs (AMD EPYC).", "pydefect, finite-size charge corrections, 23 runs: 2 to 4 s each on 4 vCPUs, summing to 55 s.", "Its runs, timed or not, include those on the perfect crystal, and any on an element, but not those behind its hull of competing phases."]}}